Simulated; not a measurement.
{"formula": "KH", "space_group": "Fm-3m", "property": "band gap", "method": {"name": "HSE06, without phonons or spin–orbit coupling, but for the values that name the coupling", "program": "dft"}, "caution": "The crystal's structure or ground state is in some doubt; see the notes after the results.", "values": {"band_gap_eV": 4.5, "gap_type": "direct", "valence_top_at": "L", "conduction_bottom_at": "L", "least_direct_gap_eV": 4.5, "band_gap_with_spin_orbit_eV": 4.5}, "structure": {"cell": {"a": 5.658}, "sites": [["K", "4a", 0, 0, 0], ["H", "4b", 0.5, 0.5, 0.5]], "relaxed_in": "r²SCAN", "starting_structure": "a measured one from the Crystallography Open Database"}, "ground_state": {"method": "r²SCAN", "program": "dft", "energy_above_hull_meV_per_atom": 0, "band_gap_eV": 3.88, "magnetic_order": "none"}, "notes_on_the_results": {"notes": ["Spin–orbit coupling doesn't change the gap in r²SCAN on this structure, and so is taken not to change HSE06's.", "The remaining notes are on the crystal's structure and ground state.", "Learned potentials relaxed some other structures of this formula and put them higher, and DFT didn't calculate them, so one may still be lower."], "on_the_method": {"known_error": "In our tests on crystals other than halides to which it gave 4 to 6 eV, HSE06 missed 14 measured band gaps by 0.4 eV on average, nearly always too narrow, and 28 edges of absorption by as much, either way."}}, "run_times": {"this_property": ["HSE06 single point with band energies (2 atoms, 5×5×5 k-mesh, bands at 1 k-point): 6 s on 16 vCPUs (AMD EPYC).", "r²SCAN+SOC single point with band energies (2 atoms, 6×6×6 k-mesh, with a search for the band edges): 4 s on 4 vCPUs (Intel Xeon).", "Together these used 1.9 vCPU-minutes.", "Of these, the runs added for a study of the band edges with spin–orbit coupling used 16 vCPU-seconds."]}}